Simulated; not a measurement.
{"formula": "BaLaAg2", "space_group": "Pmn2_1", "property": "orbital make-up of the electronic states", "method": {"name": "r²SCAN, with Löwdin's projections of the states", "program": "our DFT code", "known_error": "In our tests on 61 crystals, our DFT code and VASP agreed within 0.05 eV on a centre and 1 point on a share nine times in ten, but another choice of orbitals often changes a share by 10 to 60% of itself, and typically moves a centre by 0.1 eV, or by 0.3 for an early metal's d and 0.7 for a metal's p."}, "notes": ["Our DFT code projects the states on free atoms' orbitals, made orthogonal by Löwdin's method, and our own script averages over energy, so counts and shares are approximate.", "A shell's centre is the mean energy of the middle 80% of its filled states, over all its element's atoms, and its marks are the means around their 10% and 90% points. Its count includes its share of the bonds, so a formally empty shell has one too.", "Energies are from the Fermi level, and states are counted down to −12 eV, or −17 for Ba 5p and La 5d. A shell may have gaps between its marks, so its centre is a mean and needn't be a level. Weight in a distant band can pull a mark far out, and the centre too.", "Densities of states are of both spins, and are converged to about 5%, except beside narrow peaks and in dips. Those at the Fermi level are averaged over about 0.1 eV, so beside a steep edge they take in its tail.", "The rest of the states lies in shells that aren't named, such as most elements' outer s, or in no orbital, as between the atoms. Most metals' empty p shells aren't projected on, so their neighbours' counts and shares take in part of that weight.", "The empty d shell of Ba is projected on for the shares, and not for the counts.", "The d shells of Ba and La are wide enough to take in part of the neighbours' states, so their weight in the filled states and at the Fermi level can be too high.", "The f shell of La is empty in the free atom, so its count is mixed in from other states, and its weight in the filled states and at the Fermi level depends much on the projection.", "These states are calculated without spin–orbit coupling, which would split Ba 5p."], "caution": "The crystal's structure or ground state is in some doubt; see the notes after the results.", "values": {"filled_shells": {"Ba 5p": {"electrons_per_atom": 6.0, "centre_eV": -14.26, "lower_mark_eV": -14.5, "upper_mark_eV": -14.1}, "La 5d": {"electrons_per_atom": 2.4, "centre_eV": -1.57, "lower_mark_eV": -5.0, "upper_mark_eV": -0.2}, "La 4f": {"electrons_per_atom": 0.1, "centre_eV": -1.94, "lower_mark_eV": -5.3, "upper_mark_eV": -0.1}, "Ag 4d": {"electrons_per_atom": 9.8, "centre_eV": -5.11, "lower_mark_eV": -5.5, "upper_mark_eV": -4.7}}, "states_at_the_fermi_level_per_eV_per_atom": 0.9, "mean_states_per_eV_per_atom_in_ranges_from_the_fermi_level": {"−1.5 to 0 eV": 0.5, "−0.3 to 0 eV": 0.81, "0 to 0.3 eV": 0.81, "0 to 1.5 eV": 1.44}, "shares_at_the_fermi_level_percent": {"La 5d": 44, "Ba 5d": 27, "La 4f": 4, "Ag 4d": 2, "the rest": 22}, "states_at_the_fermi_level_per_eV_per_atom_of_its_element": {"Ba 5d": 0.98, "La 5d": 1.6, "La 4f": 0.14, "Ag 4d": 0.038}}, "structure": {"cell": {"a": 5.038, "b": 8.246, "c": 6.168}, "sites": [["Ba", "2a", 0, 0.0672, 0], ["La", "2a", 0, 0.5611, 0.2184], ["Ag", "2a", 0, 0.2462, 0.4958], ["Ag", "2a", 0, 0.6863, 0.7277]], "relaxed_in": "r²SCAN", "starting_structure": "a calculated one from the Open Quantum Materials Database"}, "ground_state": {"method": "r²SCAN", "program": "our DFT code", "energy_above_hull_meV_per_atom": 33, "magnetic_order": "none"}, "notes_on_the_results": {"notes": ["Within 1.5 eV of the Fermi level the density of states, per eV and atom and averaged over about 0.1 eV, is highest (3.53) at the upper end of that range. Unaveraged, it is under 0.002, as in a gap or a very light band, from about −1.58 to −1.33 eV.", "The remaining notes are on the crystal's structure and ground state.", "Another structure of this formula, one from Alexandria in space group P4/mmm, lies 10 meV per atom below the crystal."]}, "run_times": {"this_property": ["Our DFT code, r²SCAN single point with density of states, 2 runs (8 atoms, 210 k-points, 1,144-point k-mesh for the density of states): 50 to 52 s each on 16 vCPUs (AMD EPYC).", "Of these, the runs added for the analysis of the shells (methods run: r²SCAN) used 13 vCPU-minutes.", "Of these, the runs added for the analysis of the Fermi level (methods run: r²SCAN) used 14 vCPU-minutes.", "A calculation may also rest on runs that weren't added for it."]}}